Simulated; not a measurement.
{"formula": "V4NiPt5", "space_group": "P4/mmm", "property": "relaxed structure and formation energy", "method": {"name": "r²SCAN", "program": "dft", "known_error": "On magnetic metals in our tests, it missed measured formation enthalpies by 0.08 eV per atom and volumes by 2% on average. Its competing phases and elements may have used any of our builds. Put on one zero, their energies agreed within 0.13 meV per atom in nine of ten, but about one magnetic run in fifty ended in another state."}, "notes": ["A learned potential took the relaxation's first steps, and DFT finished it. No distortion of lower symmetry was looked for, except any that an order of spins or orbitals brings, so the crystal may be unstable against one.", "The values with spin–orbit coupling rest on a further run, with no atom moved and the spins started along c. All the others leave it out.", "The hull is built from a list of measured and predicted phases of these elements, in the same method. Most of those were relaxed by a learned potential and then loosely by DFT, which in a few left the potential's cell as it was.", "In our tests the cohesive energies of 22 transition metals missed by 0.4 eV per atom on average, and a compound carries its elements' errors in proportion.", "The states at the Fermi level are averaged over about 0.1 eV.", "A label such as V1 counts that element's sites, in the structure's order.", "The formation energy is relative to bcc V, ferromagnetic fcc Ni and fcc Pt.", "Our list of phases has no other structure of this formula, so none was compared.", "r²SCAN can give a metal moments that are too large, or that the real one lacks, and can choose the wrong order."], "values": {"formation_energy_eV_per_atom": -0.541, "energy_above_hull_meV_per_atom": 65, "cohesive_energy_eV_per_atom": 5.72, "band_gap_eV": 0.0, "states_at_fermi_level_per_eV_per_atom": 0.76, "unenhanced_sommerfeld_coefficient_mJ_per_K2_per_mol_of_atoms": 1.79, "density_g_per_cm3": 14.76, "volume_Å3_per_atom": 13.93, "magnetic_order": "ferrimagnetic", "kind_of_order_is_decided_in_this_method": true, "net_moment_μB_per_formula_unit": 0.78, "formation_energy_with_spin_orbit_eV_per_atom": -0.537, "band_gap_with_spin_orbit_eV": 0.0, "states_at_fermi_level_with_spin_orbit_per_eV_per_atom": 0.76, "dimensions_of_bonding": 3, "is_polar": false, "nearest_neighbours_Å": {"Ni–Pt": 2.66, "V–Pt": 2.67, "Pt–Pt": 2.7, "V–V": 2.7}, "neighbours": {"V1": "8 Pt (4 at 2.67 and 4 at 2.72 Å) and 4 V at 2.70 Å [cuboctahedron]", "V2": "4 V at 2.70 Å and 8 Pt at 2.72 Å [cuboctahedron]", "Ni": "8 Pt at 2.66 Å and 4 Ni at 2.70 Å [cuboctahedron]", "Pt1": "4 Pt at 2.70 Å and 8 V at 2.72 Å [cuboctahedron]", "Pt2": "4 Ni at 2.66 Å, 4 V at 2.67 Å and 4 Pt at 2.70 Å [cuboctahedron]", "Pt3": "4 Pt at 2.70 Å and 8 V at 2.72 Å [cuboctahedron]"}, "shortest_distances_of_other_pairs_Å": {"V–Ni": 3.71}, "lowest_mixture_of_other_formulas": [{"formula": "VPt", "space_group": "Pmma", "share_of_atoms": 0.6, "formation_energy_eV_per_atom": -0.678, "structure_is_from": "the Materials Project"}, {"formula": "VNiPt2", "space_group": "Pmmn", "share_of_atoms": 0.4, "formation_energy_eV_per_atom": -0.498, "structure_is_from": "Alexandria"}], "energy_above_that_mixture_meV_per_atom": 65}, "structure": {"cell": {"a": 2.704, "c": 19.044}, "sites": [["V", "2g", 0, 0, 0.195], ["V", "2g", 0, 0, 0.3982], ["Ni", "1a", 0, 0, 0], ["Pt", "1d", 0.5, 0.5, 0.5], ["Pt", "2h", 0.5, 0.5, 0.0969], ["Pt", "2h", 0.5, 0.5, 0.2966]], "relaxed_in": "r²SCAN", "before_relaxation": {"source": "a calculated one from the Alexandria database", "space_group": "P4/mmm", "cell": {"a": 2.711, "c": 19.243}, "sites": [["V", "2g", 0, 0, 0.1957], ["V", "2g", 0, 0, 0.3985], ["Ni", "1a", 0, 0, 0], ["Pt", "1d", 0.5, 0.5, 0.5], ["Pt", "2h", 0.5, 0.5, 0.0987], ["Pt", "2h", 0.5, 0.5, 0.2973]]}}, "run_times": {"relaxation_and_ground_state": ["The learned potential PET-OMat, first guess at the structure, which DFT may not use (10 atoms): 9 s on 4 vCPUs (AMD EPYC).", "r²SCAN single point, 9 runs (10 atoms): from 12 s (72 k-points, spin-polarised) to 26 s (400 k-points, spin-polarised, light settings) on 4 vCPUs (AMD EPYC), summing to 3.0 min.", "r²SCAN single point, 9 runs (spin-polarised): from 15 s (10 atoms, 676 k-points) to 98 s (40 atoms, 98 k-points, light settings) on 16 vCPUs (AMD EPYC), summing to 6.1 min.", "r²SCAN relaxation, 7 runs (spin-polarised): from 14 s (10 atoms, 288 k-points, 5 steps) to 61 s (20 atoms, 126 k-points, 7 steps) on 16 vCPUs (AMD EPYC), summing to 3.6 min.", "r²SCAN single point, 2 runs (spin-polarised, light settings): 7.0 min (20 atoms, 169 k-points) and 12 min (40 atoms, 121 k-points) on 16 vCPUs (AMD EPYC).", "r²SCAN single point with band energies (20 atoms, 324 k-points, bands at 101 k-points, spin-polarised): 46 s on 16 vCPUs (AMD EPYC).", "r²SCAN single point with density of states (20 atoms, 81 k-points, 648-point k-mesh for the density of states, spin-polarised): 28 s on 16 vCPUs (AMD EPYC).", "r²SCAN+SOC single point with density of states (20 atoms, 81 k-points, 648-point k-mesh for the density of states): 1.8 min on 16 vCPUs (AMD EPYC).", "Together these used 8.6 vCPU-hours."]}}